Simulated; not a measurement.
{"formula": "SrInSnH", "space_group": "P3m1", "property": "spin–orbit splittings at the band edges", "method": {"name": "r²SCAN with spin–orbit coupling", "program": "dft", "known_error": "In our tests on 11 semiconductors with no atom heavier than tellurium, r²SCAN's split-off energies were typically 5% under the measured ones (in Carrier and Wei, arXiv:cond-mat/0403409), while its gaps are usually too narrow, and its spin splittings have had only one test against measurement (Sakano et al., arXiv:1205.3005)."}, "notes": ["The bands, and so the gap, were made self-consistent with spin–orbit coupling, with no atom moved.", "Coordinates of k are in the reciprocal axes of the conventional cell.", "The remaining notes are on the crystal's structure and ground state.", "With spin–orbit coupling a gap in r²SCAN+rVV10 is usually too narrow, so it needn't be nearer the real one than the gap without."], "caution": "The crystal's structure or ground state is in some doubt; see the notes after the results.", "structure": {"cell": {"a": 4.653, "c": 5.185}, "sites": [["Sr", "1a", 0, 0, 0], ["In", "1b", "1/3", "2/3", 0.4262], ["Sn", "1c", "2/3", "1/3", 0.5816], ["H", "1b", "1/3", "2/3", 0.0571]], "relaxed_in": "r²SCAN+rVV10", "starting_structure": "a calculated one, made by putting other elements into a structure from the Materials Project or the Crystallography Open Database and relaxing it with the learned potential PET-OMat"}, "values": {"r²SCAN_gap_without_the_coupling_eV": 0.68, "r²SCAN_gap_with_the_coupling_eV": 0.48, "valence_top_at": "A", "conduction_bottom_at": "near k = (0.42, 0, 0.17)", "valence_spin_splitting_meV": 0, "valence_spin_splitting_coefficient_α_eV_Å": "under 0.05", "conduction_spin_splitting_meV": 15}, "ground_state": {"method": "r²SCAN+rVV10", "program": "dft", "energy_above_hull_meV_per_atom": 0, "magnetic_order": "none"}, "notes_on_the_results": {"notes": ["Without the coupling, neither edge is a threefold level that lies clear of the other bands, so no split-off energy is given.", "Spins at the valence edge: the band's two branches lie within 1 meV of each other. Near A they have no splitting that is linear in k, or one with a coefficient under 0.05 eV Å. The fit gives about 0.007, which is too small to be resolved here.", "Spins at the conduction edge: the band's two branches lie 15 meV apart. The edge is a valley away from the k-points at which time reversal makes them meet, so it has no linear coefficient. Of such points the band comes nearest to the edge at M, 55 meV higher, near which its branches part by 2αk, with α of 0.43 eV Å along [0 1 0], 0.05 along [2 1 3], and next to nothing at right angles to both.", "The remaining notes are on the crystal's structure and ground state.", "At its size, the gap in r²SCAN+rVV10 is typically 20 to 40% too narrow, by our tests, and can be under half the real one."]}, "run_times": {"this_property": ["r²SCAN single point, 2 runs (4 atoms): 4 s (5×5×5 k-mesh) and 7 s (448 k-points) on 4 vCPUs (Intel Xeon 6975P-C).", "r²SCAN single point with band energies, 2 runs (4 atoms, 288 k-points): 7 s (bands at 132 k-points) and 11 s (bands at 14 k-points) on 4 vCPUs (Intel Xeon).", "r²SCAN+SOC single point with band energies (4 atoms, 144 k-points, with a search for the band edges over many further k-points): 20 s on 16 vCPUs (Intel Xeon).", "Together these used 7.3 vCPU-minutes."]}}